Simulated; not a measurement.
{"formula": "Rb2NbBr5Cl", "space_group": "I4mm", "property": "magnetic ground state among collinear orders", "method": {"name": "r²SCAN+rVV10", "program": "dft", "known_error": "On insulators without a U in our tests, it told rightly whether a magnet has a net moment or is an antiferromagnet in 124 of 135, missed measured ordered moments by 0.4 μB on average, and gave an order to 9 of 22 that really have none. Its competing phases and elements may have used any of our builds. Put on one zero, their energies agreed within 0.13 meV per atom in nine of ten, but about one magnetic run in fifty ended in another state."}, "notes": ["The moments are spins alone, and a site's is that within a sphere whose radius is about 0.4 of its atom's shortest bond. That holds only a third to three quarters of a 4d or 5d ion's spin.", "Without a U, the gap in r²SCAN+rVV10 of a compound with moments on an open d shell can be several times too narrow."], "caution": "Some of these results are doubtful; see the notes after them.", "structure": {"cell": {"a": 7.609, "c": 9.794}, "sites": [["Rb", "4b", 0, 0.5, 0], ["Nb", "2a", 0, 0, 0.2476], ["Br", "2a", 0, 0, 0.506], ["Br", "8c", 0.2421, 0.2421, 0.2504], ["Cl", "2a", 0, 0, 0.0059]], "relaxed_in": "r²SCAN+rVV10", "starting_structure": "a calculated one from the Alexandria database"}, "values": {"magnetic_order": "antiferromagnetic", "kind_of_order_is_decided_in_this_method": true, "net_moment_μB_per_formula_unit": 0.0, "site_moments_μB": {"Nb": [0.61, -0.61]}, "list_of_orders": [{"order": "the ground state's order (spins opposed in half of the Nb–Nb pairs at 7.28 Å)", "energy_meV_per_magnetic_atom": -5.4}, {"order": "parallel spins", "energy_meV_per_magnetic_atom": 0}, {"order": "spins opposed in all of the Nb–Nb pairs at 7.28 Å", "energy_meV_per_magnetic_atom": 0.3}, {"order": "no moments", "energy_meV_per_magnetic_atom": 367}]}, "ground_state": {"method": "r²SCAN+rVV10", "program": "dft", "energy_above_hull_meV_per_atom": 0}, "notes_on_the_results": {"notes": ["By their coarse meshes of k-points, the list's energies can be several meV off.", "Spins are opposed in half of the Nb–Nb pairs at 7.28 Å and in all at 7.61 Å. The spins form alternating (110) layers, 5.4 Å apart. With its spins parallel, the net moment is 1.00 μB per formula unit, which counts the spin outside the spheres too.", "This is the lowest state found from seven collinear starts. The list's distances and energies, per Nb, are from rougher runs with fewer k-points, on the structure relaxed from parallel spins. With the full k-points, and relaxed only where that promised a gain, this state lies 5.4 meV per Nb below parallel spins. Relaxing this order promised next to no gain, so its structure is the one to which the parallel start relaxed. In the list, the state at +367 is a metal."]}}